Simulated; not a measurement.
{"series": "AlH(acac)* (acac is acetylacetonate, C5H7O2), on the clean faces of conductors", "what_changes": "the face", "about": "These values are gathered from the members' own records, and the series may have further members that aren't given here. A pair of members is compared in the methods that have both. The methods disagree on it if two put it in opposite orders, each by more than any stated margin, and it's otherwise too close to tell if one is within that margin. Signs are counted likewise. A percentage is null where the mean size is within the margin. Agreement between methods doesn't show that they're right.", "quantities": [{"quantity": "the energy of Al(solid) + 5 CH4(g) + 2 H2O(g) → AlH(acac)* + 8 H2(g), in eV", "methods_and_checks": ["Plane-wave PAW DFT. rev-vdW-DF2 made the structures and vibrations, from starts that learned potentials proposed, and r²SCAN+rVV10, optB88-vdW and RPBE are single points on those structures. optB88-vdW is close kin to rev-vdW-DF2, so their agreement shows little, and RPBE has no dispersion, so it binds large fragments too weakly. A star marks what is adsorbed. Each fragment is alone in its cell on a clean face, where a film that grows is crowded and rough. Energies are electronic, with no zero-point energy unless they say so. Against 9 binding energies of H, O and small molecules on Ru, Rh and Ir, derived from measurements, the mean absolute error was 0.33 eV (29% of the mean size) in rev-vdW-DF2, 0.49 (43%) in r²SCAN+rVV10, 0.33 (29%) in optB88-vdW and 0.29 (25%) in RPBE. In rev-vdW-DF2, all of them were too strong. RPBE's error is mostly that of NH₃ and two alkanes, which it binds too weakly or not at all. In rev-vdW-DF2, 7 differences between them of over 0.2 eV (0.61 on average) were 25% off, and 100% had the right sign. So rev-vdW-DF2 missed our pass mark (0.2 eV and 25%, with differences under 50% off and 85% right in sign). Trends between faces are barely tested. No measured case had a halogen, a precursor or a large ligand, or was on Mo or a compound. In all 26 whole reactions that were checked against tabulated enthalpies (of metal halides, carbonyls and RuO₄), all four methods put the way from the gaseous precursor to the film too far uphill, by a mean 1.6 to 1.9 eV a molecule (47% to 57% of the mean size). Their spread doesn't show this error, and how it's shared among the steps is unknown."], "members": [{"member": "Al₃Sc(111)", "rev-vdW-DF2": 2.63, "r²SCAN+rVV10": 3.22, "optB88-vdW": 2.29, "RPBE": 4.44}, {"member": "Co(0001)", "rev-vdW-DF2": 1.96, "r²SCAN+rVV10": 2.47, "optB88-vdW": 1.64, "RPBE": 3.95}, {"member": "CoAl(110)", "rev-vdW-DF2": 1.39, "r²SCAN+rVV10": 1.69, "optB88-vdW": 1.13, "RPBE": 3.16}, {"member": "Cu(111)", "rev-vdW-DF2": 2.76, "r²SCAN+rVV10": 3.09, "optB88-vdW": 2.4, "RPBE": 4.75}, {"member": "Ir(111)", "rev-vdW-DF2": 0.89, "r²SCAN+rVV10": 1.07, "optB88-vdW": 0.59, "RPBE": 2.86}, {"member": "IrAl(110)", "note": "It is 0.52 eV higher in rev-vdW-DF2 in the lowest pose found with no bond past the usual limit.", "rev-vdW-DF2": 1.0, "r²SCAN+rVV10": 1.22, "optB88-vdW": 0.76, "RPBE": 2.72}, {"member": "Mo(110)", "note": "In DFT 1 of its 5 starts didn't stay whole, and the lowest of those became Al(acac)* + H*, so this minimum may be a high and short-lived one, whose energy is no guide to how strongly the face binds it.", "rev-vdW-DF2": 1.08, "r²SCAN+rVV10": 1.37, "optB88-vdW": 0.92, "RPBE": 4.07}, {"member": "Ni(111)", "rev-vdW-DF2": 1.78, "r²SCAN+rVV10": 2.34, "optB88-vdW": 1.44, "RPBE": 3.83}, {"member": "NiAl(100)", "rev-vdW-DF2": 1.09, "r²SCAN+rVV10": 1.53, "optB88-vdW": 0.66, "RPBE": 3.61}, {"member": "NiAl(110)", "rev-vdW-DF2": 2.44, "r²SCAN+rVV10": 2.79, "optB88-vdW": 2.15, "RPBE": 4.2}, {"member": "Ni₂Al₃(10-11)", "rev-vdW-DF2": 1.64, "r²SCAN+rVV10": 2.18, "optB88-vdW": 1.18, "RPBE": 3.98}, {"member": "Pt(111)", "note": "It has a pose 0.86 eV lower in rev-vdW-DF2 that counts as broken, though its Al–H distance is only 2.22 Å, so its energy depends on where a bond is taken to end. In DFT 3 of its 7 starts didn't stay whole, and the lowest of those became Al(acac)* + H*, so this minimum may be a high and short-lived one, whose energy is no guide to how strongly the face binds it.", "rev-vdW-DF2": 1.6, "r²SCAN+rVV10": 1.83, "optB88-vdW": 1.24, "RPBE": 4.34}, {"member": "Rh(111)", "rev-vdW-DF2": 1.24, "r²SCAN+rVV10": 1.52, "optB88-vdW": 0.91, "RPBE": 3.29}, {"member": "RhAl(110)", "rev-vdW-DF2": 1.49, "r²SCAN+rVV10": 1.81, "optB88-vdW": 1.23, "RPBE": 3.21}, {"member": "Ru(0001)", "rev-vdW-DF2": 1.39, "r²SCAN+rVV10": 1.64, "optB88-vdW": 1.13, "RPBE": 3.48}, {"member": "RuAl(100)", "rev-vdW-DF2": 1.76, "r²SCAN+rVV10": 2.4, "optB88-vdW": 1.33, "RPBE": 4.12}, {"member": "RuAl(110)", "rev-vdW-DF2": 1.21, "r²SCAN+rVV10": 1.54, "optB88-vdW": 0.93, "RPBE": 3.02}, {"member": "η₂-CuAl(001)", "rev-vdW-DF2": 1.8, "r²SCAN+rVV10": 2.34, "optB88-vdW": 1.31, "RPBE": 4.21}, {"member": "θ-CuAl₂(001)", "note": "It moves an atom of the slab by 0.76 Å, so it doesn't simply lie on the face as that was cut.", "rev-vdW-DF2": 2.22, "r²SCAN+rVV10": 2.79, "optB88-vdW": 1.7, "RPBE": 4.52}, {"member": "θ-CuAl₂(101)", "rev-vdW-DF2": 2.64, "r²SCAN+rVV10": 3.11, "optB88-vdW": 2.2, "RPBE": 5.08}], "agreement": {"margin": 0.05, "all methods but RPBE": {"on_each_member's_sign": {"agree": 20, "disagree": 0}, "on_each_pair's_order": {"agree": 169, "disagree": 5, "too_close_to_tell": 16}}, "all methods": {"on_each_member's_sign": {"agree": 20, "disagree": 0}, "on_each_pair's_order": {"agree": 143, "disagree": 36, "too_close_to_tell": 11}}, "r²SCAN+rVV10 against rev-vdW-DF2": {"on_each_member's_sign": {"agree": 20, "disagree": 0}, "on_each_pair's_order": {"agree": 176, "disagree": 1, "too_close_to_tell": 13}, "mean_difference": 0.397, "mean_absolute_difference_as_percent_of_the_mean_size": 23.3, "mean_absolute_difference_in_changes_between_members_as_percent_of_their_mean_size": 25.0}, "optB88-vdW against rev-vdW-DF2": {"on_each_member's_sign": {"agree": 20, "disagree": 0}, "on_each_pair's_order": {"agree": 174, "disagree": 1, "too_close_to_tell": 15}, "mean_difference": -0.344, "mean_absolute_difference_as_percent_of_the_mean_size": 20.2, "mean_absolute_difference_in_changes_between_members_as_percent_of_their_mean_size": 16.1}, "RPBE against rev-vdW-DF2": {"on_each_member's_sign": {"agree": 20, "disagree": 0}, "on_each_pair's_order": {"agree": 150, "disagree": 28, "too_close_to_tell": 12}, "mean_difference": 2.14, "mean_absolute_difference_as_percent_of_the_mean_size": 125.9, "mean_absolute_difference_in_changes_between_members_as_percent_of_their_mean_size": 60.9}}}]}